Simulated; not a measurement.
{"series": "C crossing amorphous compounds that are half Ta", "what_changes": "the other half", "about": "These values are gathered from the members' own records, and the series may have further members that aren't given here. A pair of members is compared in the methods that have both. The methods disagree on it if two put it in opposite orders, each by more than any stated margin, and it's otherwise too close to tell if one is within that margin. Signs are counted likewise. A percentage is null where the mean size is within the margin. Agreement between methods doesn't show that they're right.", "quantities": [{"quantity": "the solution energy at a cell's lowest site, from the element's gas (or diamond, or α-boron), in eV", "methods_and_checks": ["Plane-wave PAW DFT in VASP 6.6.1, as means over periodic cells of 100 to 120 atoms that learned potentials quenched. The learned potential PET-MAD-S 1.6 mapped the guest's sites and hops. r²SCAN chose among them, and relaxed the lowest site and the highest saddle. PBEsol and RPBE are single points on those structures, scaled to their own volumes of the host, and may themselves prefer others. No value includes vibrations, and the search can miss a lower site or chain. Between the cells of one glass, the activation energy of diffusion has a standard deviation of about 15%. The solution energy's is 0.06 eV for H in alloys and 0.2 eV in nitrides and carbides (of a typical 0.4 eV), 0.2 to 0.3 eV for N, O and F (about 10%), 0.3 to 0.4 eV for B, C and Cl (35 to 50%), and 0.2, 0.45 and 0.7 eV for He, S and Ar (about 20%). Br's is 0.7 eV, as large as its typical value. A smaller difference between two hosts may be chance. This sort of case hasn't been checked against measurements. For H in metallic glasses, the same calculation mostly gave barriers that were too high, by 30 to 80%, and too low a D."], "members": [{"member": "amorphous TaC", "note": "The chain is one on which the added C atom itself travels. Trading places with the host's own C wasn't searched, and may be easier. Its record lists doubts.", "r²SCAN": -0.41, "PBEsol": -0.36, "RPBE": -0.3}, {"member": "amorphous Ta₅₀C₂₅N₂₅", "note": "The chain is one on which the added C atom itself travels. Trading places with the host's own C wasn't searched, and may be easier. Its record lists doubts.", "r²SCAN": -0.44, "PBEsol": -0.36, "RPBE": -0.28}, {"member": "amorphous TaN", "note": "The mean activation energies are over only 2 of the 3 cells. Its record lists doubts.", "r²SCAN": -0.99, "PBEsol": -0.87, "RPBE": -0.86}, {"member": "amorphous Ta₅₀N₃₂O₁₈", "note": "The mean activation energies are over only 2 of the 3 cells. Its record lists doubts.", "r²SCAN": -1.1, "PBEsol": -0.97, "RPBE": -0.95}], "agreement": {"margin": 0.05, "all methods": {"on_each_member's_sign": {"agree": 4, "disagree": 0}, "on_each_pair's_order": {"agree": 5, "disagree": 0, "too_close_to_tell": 1}}, "PBEsol against r²SCAN": {"on_each_member's_sign": {"agree": 4, "disagree": 0}, "on_each_pair's_order": {"agree": 5, "disagree": 0, "too_close_to_tell": 1}, "mean_difference": 0.095, "mean_absolute_difference_as_percent_of_the_mean_size": 12.9, "mean_absolute_difference_in_changes_between_members_as_percent_of_their_mean_size": 10.7}, "RPBE against r²SCAN": {"on_each_member's_sign": {"agree": 4, "disagree": 0}, "on_each_pair's_order": {"agree": 5, "disagree": 0, "too_close_to_tell": 1}, "mean_difference": 0.138, "mean_absolute_difference_as_percent_of_the_mean_size": 18.7, "mean_absolute_difference_in_changes_between_members_as_percent_of_their_mean_size": 6.5}}}, {"quantity": "the activation energy of permeation: the highest saddle on the lowest endless chain, from the element's gas (or diamond, or α-boron), in eV", "methods_and_checks": ["Plane-wave PAW DFT in VASP 6.6.1, as means over periodic cells of 100 to 120 atoms that learned potentials quenched. The learned potential PET-MAD-S 1.6 mapped the guest's sites and hops. r²SCAN chose among them, and relaxed the lowest site and the highest saddle. PBEsol and RPBE are single points on those structures, scaled to their own volumes of the host, and may themselves prefer others. No value includes vibrations, and the search can miss a lower site or chain. Between the cells of one glass, the activation energy of diffusion has a standard deviation of about 15%. The solution energy's is 0.06 eV for H in alloys and 0.2 eV in nitrides and carbides (of a typical 0.4 eV), 0.2 to 0.3 eV for N, O and F (about 10%), 0.3 to 0.4 eV for B, C and Cl (35 to 50%), and 0.2, 0.45 and 0.7 eV for He, S and Ar (about 20%). Br's is 0.7 eV, as large as its typical value. A smaller difference between two hosts may be chance. This sort of case hasn't been checked against measurements. For H in metallic glasses, the same calculation mostly gave barriers that were too high, by 30 to 80%, and too low a D."], "members": [{"member": "amorphous TaC", "note": "The chain is one on which the added C atom itself travels. Trading places with the host's own C wasn't searched, and may be easier. Its record lists doubts.", "r²SCAN": 2.82, "PBEsol": 2.75, "RPBE": 2.66}, {"member": "amorphous Ta₅₀C₂₅N₂₅", "note": "The chain is one on which the added C atom itself travels. Trading places with the host's own C wasn't searched, and may be easier. Its record lists doubts.", "r²SCAN": 2.91, "PBEsol": 2.74, "RPBE": 2.71}, {"member": "amorphous TaN", "note": "The mean activation energies are over only 2 of the 3 cells. Its record lists doubts.", "r²SCAN": 3.42, "PBEsol": 3.32, "RPBE": 3.23}, {"member": "amorphous Ta₅₀N₃₂O₁₈", "note": "The mean activation energies are over only 2 of the 3 cells. Its record lists doubts.", "r²SCAN": 2.34, "PBEsol": 2.47, "RPBE": 2.28}], "agreement": {"margin": 0.05, "all methods": {"on_each_member's_sign": {"agree": 4, "disagree": 0}, "on_each_pair's_order": {"agree": 5, "disagree": 0, "too_close_to_tell": 1}}, "PBEsol against r²SCAN": {"on_each_member's_sign": {"agree": 4, "disagree": 0}, "on_each_pair's_order": {"agree": 5, "disagree": 0, "too_close_to_tell": 1}, "mean_difference": -0.0525, "mean_absolute_difference_as_percent_of_the_mean_size": 4.1, "mean_absolute_difference_in_changes_between_members_as_percent_of_their_mean_size": 27.9}, "RPBE against r²SCAN": {"on_each_member's_sign": {"agree": 4, "disagree": 0}, "on_each_pair's_order": {"agree": 5, "disagree": 0, "too_close_to_tell": 1}, "mean_difference": -0.152, "mean_absolute_difference_as_percent_of_the_mean_size": 5.3, "mean_absolute_difference_in_changes_between_members_as_percent_of_their_mean_size": 13.5}}}, {"quantity": "the activation energy of diffusion: the highest saddle on the lowest endless chain, over the lowest site, in eV", "methods_and_checks": ["Plane-wave PAW DFT in VASP 6.6.1, as means over periodic cells of 100 to 120 atoms that learned potentials quenched. The learned potential PET-MAD-S 1.6 mapped the guest's sites and hops. r²SCAN chose among them, and relaxed the lowest site and the highest saddle. PBEsol and RPBE are single points on those structures, scaled to their own volumes of the host, and may themselves prefer others. No value includes vibrations, and the search can miss a lower site or chain. Between the cells of one glass, the activation energy of diffusion has a standard deviation of about 15%. The solution energy's is 0.06 eV for H in alloys and 0.2 eV in nitrides and carbides (of a typical 0.4 eV), 0.2 to 0.3 eV for N, O and F (about 10%), 0.3 to 0.4 eV for B, C and Cl (35 to 50%), and 0.2, 0.45 and 0.7 eV for He, S and Ar (about 20%). Br's is 0.7 eV, as large as its typical value. A smaller difference between two hosts may be chance. This sort of case hasn't been checked against measurements. For H in metallic glasses, the same calculation mostly gave barriers that were too high, by 30 to 80%, and too low a D."], "members": [{"member": "amorphous TaC", "note": "The chain is one on which the added C atom itself travels. Trading places with the host's own C wasn't searched, and may be easier. Its record lists doubts.", "r²SCAN": 3.24, "PBEsol": 3.11, "RPBE": 2.96}, {"member": "amorphous Ta₅₀C₂₅N₂₅", "note": "The chain is one on which the added C atom itself travels. Trading places with the host's own C wasn't searched, and may be easier. Its record lists doubts.", "r²SCAN": 3.34, "PBEsol": 3.1, "RPBE": 2.99}, {"member": "amorphous TaN", "note": "The mean activation energies are over only 2 of the 3 cells. Its record lists doubts.", "r²SCAN": 4.28, "PBEsol": 4.06, "RPBE": 3.98}, {"member": "amorphous Ta₅₀N₃₂O₁₈", "note": "The mean activation energies are over only 2 of the 3 cells. Its record lists doubts.", "r²SCAN": 3.61, "PBEsol": 3.66, "RPBE": 3.4}], "agreement": {"margin": 0.05, "all methods": {"on_each_member's_sign": {"agree": 4, "disagree": 0}, "on_each_pair's_order": {"agree": 5, "disagree": 0, "too_close_to_tell": 1}}, "PBEsol against r²SCAN": {"on_each_member's_sign": {"agree": 4, "disagree": 0}, "on_each_pair's_order": {"agree": 5, "disagree": 0, "too_close_to_tell": 1}, "mean_difference": -0.135, "mean_absolute_difference_as_percent_of_the_mean_size": 4.4, "mean_absolute_difference_in_changes_between_members_as_percent_of_their_mean_size": 28.3}, "RPBE against r²SCAN": {"on_each_member's_sign": {"agree": 4, "disagree": 0}, "on_each_pair's_order": {"agree": 5, "disagree": 0, "too_close_to_tell": 1}, "mean_difference": -0.285, "mean_absolute_difference_as_percent_of_the_mean_size": 7.9, "mean_absolute_difference_in_changes_between_members_as_percent_of_their_mean_size": 13.0}}}]}